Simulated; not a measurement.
{"subject": "A step of wet etching: the Ti–O bond of Ti(OSiH₃)₂(OH)–OSiH₃, attacked in water by H₂O₂, keeping its O–O bond, with 3 further water molecules", "context": "The cluster is a free molecule that stands for one site of a silicate of Ti, with no lattice to hold it. A metal starts with at most four neighbours here, fewer than it has in many solids, and so may react far more easily than its film. Its levels include its uptake of water, which is taken to be fast, so they aren't like for like with a nonmetal's. It can take up only the case's own few waters, which it shares with any second metal, so it may still have too few. The etchant is met in peroxide baths. Clusters and etchants are crossed systematically, so this needn't be a workable etch, and one step's rate isn't a film's etch rate.", "cluster_smiles": "[OH][Ti:1]([O][SiH3])([O][SiH3])[O:2][SiH3]", "etchant_smiles": "[OH:3]O", "numbered_atoms": "1 is the centre, 2 leaves it, and 3 or an atom like it attacks. Protons on N, O, S and halogens are free to move, so the names are of the starting forms.", "total_charge": 0, "method": {"search": "A learned potential (OrbMol-v2), with a correction for the solvent that we fitted to DFT, searched at random for the complexes, intermediates and saddles, with protons passing directly or by way of the other molecules. It kept only paths on which the named etchant breaks the named bond, though a water may bind the centre too, and which leave the cluster's other bonds whole. So an attack by another of the molecules, on another bond or on a capping group may be faster. It also left out structures with a further bridge to a metal, which can be much lower. Most of that search ran on a quicker network that we taught to copy the potential, which then refined the lowest. A second search tried more of the waters on each metal, and other ways of sharing them and their protons, at the minima and saddles of the likelier paths, and a third did so again at those that then seemed to decide the barrier. DFT converged those that seemed clearly lower, and ωB97M-V chose among them. B3LYP-D4 binds each of a metal's ligands about 10 kJ/mol more weakly than ωB97M-V. That, and its liking for H₃O⁺, were then allowed for in choosing those forms, the paths and the side wells. All structures are closed shells, so no path by way of radicals, or of the solid's own electrons and holes, was searched.", "structures_and_vibrations": "B3LYP-D4 in PySCF, in a C-PCM continuum of water with SMD's radii (but at least 2 Å for metals), then converged the lowest candidates, followed each saddle downhill to both its ends by relaxations in short steps, and gave the vibrations, by differences of its forces. Its basis is def2-SVP on H to F, and def2-TZVP on heavier atoms without the main groups' f functions, with diffuse functions on N, chalcogens and halogens. Every structure, vibration and energy here is from DFT or beyond. ", "energies": "Final energies are single points by PySCF, in the def2-TZVPD basis with density fitting, in SMD's continuum of water at 25 °C, with SMD18's radii for Br and I and at least 2 Å for each metal. Elements past Kr have def2's scalar-relativistic core potentials, and there is no other relativity, no spin–orbit coupling and no counterpoise correction. The second continuum is C-PCM, with 1.2 times the van der Waals radii (1.32 Å for H, and at least 2.4 Å for metals) and no surface tensions. The values in a vacuum are on the same structures. There most ions with two or more negative charges don't bind their last electrons, which only the basis holds in. CCSD(T) is a composite estimate of its basis limit in a vacuum, with ωB97M-V's solvation energy added: Hartree–Fock in quadruple zeta, MP2's correlation extrapolated from triple and quadruple zeta (both by PySCF), and Psi4's DLPNO-CCSD(T) less its local MP2 in triple zeta, with its normal cut-offs, but for a tight one on pairs and looser ones on triples. The bases are jun-cc-pV(n+d)Z for H, B to F and Al to Cl, cc-pwCVnZ for the d block, and aug-cc-pwCVnZ less its highest diffuse shell for the heavier p block, with core potentials from Cu on. The d block's outer cores and the heavier p block's d shells are correlated, and other cores are frozen. On 14 small reactions of ours, the local approximation was 0.014 eV (0.6% of their mean size) from canonical CCSD(T) on average, and at most 0.04 eV (3%), and bound every complex a little too weakly.", "charges_and_bond_orders": "Charges, Wiberg's bond orders (both in intrinsic atomic orbitals) and frontier levels are ωB97M-V's in SMD. Atoms are numbered by their lines in that point's own structure, and angles are in degrees.", "free_energies": "A free energy adds to each method's energy the zero-point and thermal terms of a rigid rotor and harmonic oscillator, with Grimme's free-rotor entropy for soft modes, at 1 mol/L. Each state is the lowest arrangement that was found for it, with no symmetry number or entropy of conformers, so values are for one bond. Changes of conformer and of hydrogen bonds, the moves of protons away from an intermediate's centre or within the reactants' and products' complexes, and a metal's uptake of water are all taken to be fast.", "barriers_and_rates": "The barrier is the largest rise in free energy along the path, from the separate reactants, their complex, or any intermediate that is reached before that rise's top. B3LYP-D4, with estimated thermal terms, judges which minima off the path are so reached. But where such a minimum seemed deep enough to raise the barrier, and its way in lay within about 30 kJ/mol of that top, ωB97M-V at 25 °C settles it for all methods. Every method's barrier is along the path that is lowest by ωB97M-V, which needn't be its own lowest. Rates are Eyring's, with no tunnelling or recrossing. The continuum is that of pure water at 25 °C at every temperature, which is a rough stand-in for a hot or concentrated bath, and its own entropy is counted in the energy. Bringing molecules together costs a gas's entropy here, so a barrier from the separate reactants probably grows too fast with temperature, by roughly 15 kJ/mol in 100 K, and these rates give no reliable activation energy."}, "known_errors": "These calculations missed their check against measurements, in every method. On 31 measured rates of molecules in water, ωB97M-V's barriers are 13 kJ/mol (17%) off on average, which is over a hundredfold in rate. It orders 49 of 53 clearly different pairs of molecules' rates rightly, but its differences are about as far off as the measured ones are large. Against 19 etch rates of Si, Ge and their compounds, each taken as one site's barrier, it's 27 kJ/mol (30%) off, and orders only 16 of 21 clear pairs rightly, so it doesn't predict selectivities. Its 22 activation energies are 30 kJ/mol (51%) too low on average. No molecule tested an oxidation, fluoride's attack on Si, or any bond of Si or Ge but Si–O, and nothing tested HfO₂, ZrO₂, a low-k film or any III–V compound but AlN. For metals, ωB97M-V's barriers are 15 kJ/mol (29%) too low on average for eight exchanges on dissolved Al and Ga. Against nine etch rates of metals' oxides they are 44 (54%) too low, and order only 8 of 14 clear pairs rightly. In our own tests, three new searches in place of the one, with an earlier and less thorough way of following them up, moved 102 barriers by 4 kJ/mol (6%) on average, 13 of them by over 10, and by at most 26. Converging and vibrating the structures again in a triple-zeta basis on every atom moved 21 smaller cases' barriers by 1.2 kJ/mol (1.4%) on average, and by at most 4. The forces leave out the grid's response. Adding it, on a finer grid, moved 34 structures' free energies by 0.3 kJ/mol on average (0.4% of a typical barrier), and by at most 3.", "separate_reactants": {"about": "The zero of every level is the cluster alone at 1 mol/L, and the etchant together with its waters at 1 mol/L, each in the continuum. Its metal has taken up no more water there, so the other levels include any that it then binds.", "cluster": {"centre": "Ti2", "centre's_charge": 1.52, "centre's_neighbours": [{"atoms": "Ti2–O7", "group": "O(Si), which leaves", "length_ang": 1.807, "bond_order": 0.95, "charge": -0.88, "hydrogen_bonds_accepted": 0}, {"atoms": "Ti2–O1", "group": "OH", "length_ang": 1.821, "bond_order": 0.98, "charge": -0.79, "hydrogen_bonds_accepted": 0, "angle_from_the_leaving_atom": 108}, {"atoms": "Ti2–O3", "group": "O(Si)", "length_ang": 1.801, "bond_order": 0.95, "charge": -0.88, "hydrogen_bonds_accepted": 0, "angle_from_the_leaving_atom": 110}, {"atoms": "Ti2–O5", "group": "O(Si)", "length_ang": 1.805, "bond_order": 0.94, "charge": -0.88, "hydrogen_bonds_accepted": 0, "angle_from_the_leaving_atom": 110}], "highest_filled_eV": -10.796, "lowest_empty_eV": 0.553, "imaginary_modes_counted_as_real_per_cm": ["7i"]}, "etchant_with_its_waters": {"molecules": "H₂O₂ + 3 H₂O", "highest_filled_eV": -10.452}}, "mechanism": "binding first: the metal takes a new group, beside its waters or in place of one, and the bond breaks afterwards", "lowest_path_found": [{"point": "the reactants' complex", "molecules": "Si₃TiH₁₄O₆ + H₂O₂ + H₂O", "free_energy_at_25_C_kJ_per_mol": {"ωB97M-V": 15.7, "PBE0-D3(BJ)": 24.4, "r²SCAN-D4": 9.0, "LC-ωPBE-D3(BJ)": 20.8, "ωB97M-V in C-PCM": 15.2}, "energy_without_thermal_terms_by_ωB97M-V_kJ_per_mol": -65.9, "centre": "Ti2", "centre's_charge": 1.47, "centre's_neighbours": [{"atoms": "Ti2–O7", "group": "O(Si), which leaves", "length_ang": 1.86, "bond_order": 0.82, "charge": -0.9, "hydrogen_bonds_accepted": 0}, {"atoms": "Ti2–O3", "group": "O(Si)", "length_ang": 1.834, "bond_order": 0.92, "charge": -0.87, "hydrogen_bonds_accepted": 0, "angle_from_the_leaving_atom": 98}, {"atoms": "Ti2–O5", "group": "O(Si)", "length_ang": 1.889, "bond_order": 0.76, "charge": -0.9, "hydrogen_bonds_accepted": 1, "angle_from_the_leaving_atom": 95}, {"atoms": "Ti2–O11", "group": "OH₂", "length_ang": 2.211, "bond_order": 0.28, "charge": -0.73, "hydrogen_bonds_accepted": 0, "angle_from_the_leaving_atom": 83}, {"atoms": "Ti2–O12", "group": "OH", "length_ang": 1.898, "bond_order": 0.79, "charge": -0.79, "hydrogen_bonds_accepted": 1, "angle_from_the_leaving_atom": 159}, {"atoms": "Ti2–O13", "group": "OH₂", "length_ang": 2.229, "bond_order": 0.26, "charge": -0.7, "hydrogen_bonds_accepted": 0, "angle_from_the_leaving_atom": 82}]}, {"point": "saddle 1", "what": "Between the two ends of its descents, Ti2–O9 forms.", "unstable_mode_per_cm": "156i", "that_mode_mostly_changes": ["Ti2–O9"], "free_energy_at_25_C_kJ_per_mol": {"ωB97M-V": 31.0, "PBE0-D3(BJ)": 37.9, "r²SCAN-D4": 21.5, "LC-ωPBE-D3(BJ)": 37.9, "ωB97M-V in C-PCM": 28.7}, "energy_without_thermal_terms_by_ωB97M-V_kJ_per_mol": -50.7, "centre": "Ti2", "centre's_charge": 1.49, "centre's_neighbours": [{"atoms": "Ti2–O7", "group": "O(Si), which leaves", "length_ang": 1.847, "bond_order": 0.87, "charge": -0.89, "hydrogen_bonds_accepted": 0}, {"atoms": "Ti2–O1", "group": "OH₂", "length_ang": 2.212, "bond_order": 0.28, "charge": -0.73, "hydrogen_bonds_accepted": 0, "angle_from_the_leaving_atom": 85}, {"atoms": "Ti2–O3", "group": "O(Si)", "length_ang": 1.808, "bond_order": 0.99, "charge": -0.84, "hydrogen_bonds_accepted": 0, "angle_from_the_leaving_atom": 104}, {"atoms": "Ti2–O5", "group": "O(Si)", "length_ang": 1.874, "bond_order": 0.8, "charge": -0.9, "hydrogen_bonds_accepted": 1, "angle_from_the_leaving_atom": 98}, {"atoms": "Ti2–O9", "group": "OH(O)", "length_ang": 2.555, "bond_order": 0.14, "charge": -0.41, "hydrogen_bonds_accepted": 0, "angle_from_the_leaving_atom": 75}, {"atoms": "Ti2–O11", "group": "OH", "length_ang": 1.926, "bond_order": 0.7, "charge": -0.83, "hydrogen_bonds_accepted": 1, "angle_from_the_leaving_atom": 148}]}, {"point": "intermediate 1", "what": "an intermediate with the bond whole, and a new group other than water on the metal", "molecules": "Si₃TiH₁₂O₆ + 3 H₂O", "free_energy_at_25_C_kJ_per_mol": {"ωB97M-V": 26.6, "PBE0-D3(BJ)": 27.6, "r²SCAN-D4": 16.8, "LC-ωPBE-D3(BJ)": 29.4, "ωB97M-V in C-PCM": 27.9}, "energy_without_thermal_terms_by_ωB97M-V_kJ_per_mol": -48.1, "centre": "Ti2", "centre's_charge": 1.48, "centre's_neighbours": [{"atoms": "Ti2–O7", "group": "O(Si), which leaves", "length_ang": 1.824, "bond_order": 0.94, "charge": -0.87, "hydrogen_bonds_accepted": 0}, {"atoms": "Ti2–O1", "group": "OH", "length_ang": 1.794, "bond_order": 1.1, "charge": -0.75, "hydrogen_bonds_accepted": 0, "angle_from_the_leaving_atom": 103}, {"atoms": "Ti2–O3", "group": "O(Si)", "length_ang": 1.854, "bond_order": 0.81, "charge": -0.91, "hydrogen_bonds_accepted": 1, "angle_from_the_leaving_atom": 98}, {"atoms": "Ti2–O5", "group": "O(Si)", "length_ang": 1.864, "bond_order": 0.79, "charge": -0.91, "hydrogen_bonds_accepted": 1, "angle_from_the_leaving_atom": 98}, {"atoms": "Ti2–O9", "group": "OH(O)", "length_ang": 2.374, "bond_order": 0.19, "charge": -0.4, "hydrogen_bonds_accepted": 0, "angle_from_the_leaving_atom": 172}]}, {"point": "saddle 2", "what": "Between the two ends of its descents, H27 moves from O10 to O11, H30 moves from O13 to O1 and H31 moves from O11 to O13.", "unstable_mode_per_cm": "554i", "that_mode_mostly_changes": ["O11–H31", "O13–H31"], "free_energy_at_25_C_kJ_per_mol": {"ωB97M-V": 44.8, "PBE0-D3(BJ)": 43.9, "r²SCAN-D4": 19.5, "LC-ωPBE-D3(BJ)": 46.7, "ωB97M-V in C-PCM": 47.6}, "energy_without_thermal_terms_by_ωB97M-V_kJ_per_mol": -24.0, "centre": "Ti2", "centre's_charge": 1.46, "centre's_neighbours": [{"atoms": "Ti2–O7", "group": "O(Si), which leaves", "length_ang": 1.862, "bond_order": 0.85, "charge": -0.89, "hydrogen_bonds_accepted": 0}, {"atoms": "Ti2–O1", "group": "OH", "length_ang": 1.905, "bond_order": 0.76, "charge": -0.77, "hydrogen_bonds_accepted": 1, "angle_from_the_leaving_atom": 94}, {"atoms": "Ti2–O3", "group": "O(Si)", "length_ang": 1.933, "bond_order": 0.65, "charge": -0.95, "hydrogen_bonds_accepted": 1, "angle_from_the_leaving_atom": 165}, {"atoms": "Ti2–O5", "group": "O(Si)", "length_ang": 1.866, "bond_order": 0.82, "charge": -0.9, "hydrogen_bonds_accepted": 0, "angle_from_the_leaving_atom": 99}, {"atoms": "Ti2–O10", "group": "O(O)", "length_ang": 2.038, "bond_order": 0.51, "charge": -0.49, "hydrogen_bonds_accepted": 1, "angle_from_the_leaving_atom": 83}, {"atoms": "Ti2–O12", "group": "OH₂", "length_ang": 2.294, "bond_order": 0.22, "charge": -0.71, "hydrogen_bonds_accepted": 0, "angle_from_the_leaving_atom": 86}], "other_changing_bonds": [{"atoms": "O1–H30", "length_ang": 1.507, "bond_order": 0.19}, {"atoms": "O10–H27", "length_ang": 1.511, "bond_order": 0.19}, {"atoms": "O11–H27", "length_ang": 1.033, "bond_order": 0.65}, {"atoms": "O11–H31", "length_ang": 1.245, "bond_order": 0.39}, {"atoms": "O13–H30", "length_ang": 1.035, "bond_order": 0.64}, {"atoms": "O13–H31", "length_ang": 1.175, "bond_order": 0.45}]}, {"point": "intermediate 2", "what": "an intermediate with the bond whole, and a new group other than water on the metal", "molecules": "Si₃TiH₁₂O₆ + 3 H₂O", "free_energy_at_25_C_kJ_per_mol": {"ωB97M-V": 0.0, "PBE0-D3(BJ)": 3.8, "r²SCAN-D4": -12.8, "LC-ωPBE-D3(BJ)": 5.7, "ωB97M-V in C-PCM": 0.5}, "energy_without_thermal_terms_by_ωB97M-V_kJ_per_mol": -76.2, "centre": "Ti2", "centre's_charge": 1.46, "centre's_neighbours": [{"atoms": "Ti2–O7", "group": "O(Si), which leaves", "length_ang": 1.882, "bond_order": 0.74, "charge": -0.92, "hydrogen_bonds_accepted": 1}, {"atoms": "Ti2–O3", "group": "O(Si)", "length_ang": 1.815, "bond_order": 0.95, "charge": -0.86, "hydrogen_bonds_accepted": 0, "angle_from_the_leaving_atom": 110}, {"atoms": "Ti2–O5", "group": "O(Si)", "length_ang": 1.844, "bond_order": 0.89, "charge": -0.88, "hydrogen_bonds_accepted": 0, "angle_from_the_leaving_atom": 94}, {"atoms": "Ti2–O9", "group": "OH(O)", "length_ang": 2.185, "bond_order": 0.26, "charge": -0.39, "hydrogen_bonds_accepted": 0, "angle_from_the_leaving_atom": 94}, {"atoms": "Ti2–O10", "group": "O(O)", "length_ang": 1.906, "bond_order": 0.73, "charge": -0.44, "hydrogen_bonds_accepted": 0, "angle_from_the_leaving_atom": 134}, {"atoms": "Ti2–O11", "group": "OH₂", "length_ang": 2.214, "bond_order": 0.28, "charge": -0.74, "hydrogen_bonds_accepted": 0, "angle_from_the_leaving_atom": 85}]}, {"point": "saddle 3", "what": "Between the two ends of its descents, Ti2–O10 goes from 2.11 to 1.91 Å, H14 moves from O10 to O13 and H25 moves from O13 to O1.", "unstable_mode_per_cm": "305i", "that_mode_mostly_changes": ["O10–H14", "O13–H14"], "free_energy_at_25_C_kJ_per_mol": {"ωB97M-V": 17.4, "PBE0-D3(BJ)": 7.2, "r²SCAN-D4": -7.3, "LC-ωPBE-D3(BJ)": 14.4, "ωB97M-V in C-PCM": 20.8}, "energy_without_thermal_terms_by_ωB97M-V_kJ_per_mol": -40.9, "centre": "Ti2", "centre's_charge": 1.47, "centre's_neighbours": [{"atoms": "Ti2–O7", "group": "O(Si), which leaves", "length_ang": 1.827, "bond_order": 0.9, "charge": -0.89, "hydrogen_bonds_accepted": 0}, {"atoms": "Ti2–O3", "group": "O(Si)", "length_ang": 1.814, "bond_order": 0.94, "charge": -0.87, "hydrogen_bonds_accepted": 0, "angle_from_the_leaving_atom": 113}, {"atoms": "Ti2–O5", "group": "O(Si)", "length_ang": 1.884, "bond_order": 0.73, "charge": -0.93, "hydrogen_bonds_accepted": 1, "angle_from_the_leaving_atom": 103}, {"atoms": "Ti2–O9", "group": "O(O)", "length_ang": 1.877, "bond_order": 0.76, "charge": -0.47, "hydrogen_bonds_accepted": 1, "angle_from_the_leaving_atom": 123}, {"atoms": "Ti2–O10", "group": "O(O)", "length_ang": 1.986, "bond_order": 0.51, "charge": -0.45, "hydrogen_bonds_accepted": 1, "angle_from_the_leaving_atom": 99}], "other_changing_bonds": [{"atoms": "O1–H25", "length_ang": 1.465, "bond_order": 0.23}, {"atoms": "O10–H14", "length_ang": 1.3, "bond_order": 0.33}, {"atoms": "O13–H14", "length_ang": 1.13, "bond_order": 0.5}, {"atoms": "O13–H25", "length_ang": 1.05, "bond_order": 0.61}], "other_imaginary_modes_counted_as_real_per_cm": ["68i"]}, {"point": "intermediate 3", "what": "an intermediate with the bond whole, and a new group other than water on the metal", "molecules": "Si₃TiH₉O₅⁻ + H₃O⁺ + 3 H₂O", "free_energy_at_25_C_kJ_per_mol": {"ωB97M-V": 13.6, "PBE0-D3(BJ)": 3.6, "r²SCAN-D4": -10.1, "LC-ωPBE-D3(BJ)": 11.2, "ωB97M-V in C-PCM": 21.6}, "energy_without_thermal_terms_by_ωB97M-V_kJ_per_mol": -52.4, "centre": "Ti2", "centre's_charge": 1.46, "centre's_neighbours": [{"atoms": "Ti2–O7", "group": "O(Si), which leaves", "length_ang": 1.871, "bond_order": 0.77, "charge": -0.92, "hydrogen_bonds_accepted": 1}, {"atoms": "Ti2–O3", "group": "O(Si)", "length_ang": 1.822, "bond_order": 0.92, "charge": -0.89, "hydrogen_bonds_accepted": 0, "angle_from_the_leaving_atom": 112}, {"atoms": "Ti2–O5", "group": "O(Si)", "length_ang": 1.859, "bond_order": 0.82, "charge": -0.92, "hydrogen_bonds_accepted": 0, "angle_from_the_leaving_atom": 100}, {"atoms": "Ti2–O9", "group": "O(O)", "length_ang": 1.877, "bond_order": 0.76, "charge": -0.48, "hydrogen_bonds_accepted": 0, "angle_from_the_leaving_atom": 123}, {"atoms": "Ti2–O10", "group": "O(O)", "length_ang": 1.952, "bond_order": 0.57, "charge": -0.47, "hydrogen_bonds_accepted": 1, "angle_from_the_leaving_atom": 98}]}, {"point": "saddle 4", "what": "Between the two ends of its descents, H29 moves from O13 to O3.", "unstable_mode_per_cm": "526i", "that_mode_mostly_changes": ["O3–H29", "O13–H29"], "free_energy_at_25_C_kJ_per_mol": {"ωB97M-V": 10.0, "PBE0-D3(BJ)": 8.8, "r²SCAN-D4": -11.8, "LC-ωPBE-D3(BJ)": 7.4, "ωB97M-V in C-PCM": 19.0}, "energy_without_thermal_terms_by_ωB97M-V_kJ_per_mol": -56.5, "note": "By ωB97M-V, with the thermal terms, it lies under a neighbouring minimum, and so is no barrier from that side.", "centre": "Ti2", "centre's_charge": 1.44, "centre's_neighbours": [{"atoms": "Ti2–O7", "group": "O(Si), which leaves", "length_ang": 1.856, "bond_order": 0.82, "charge": -0.91, "hydrogen_bonds_accepted": 0}, {"atoms": "Ti2–O3", "group": "O(Si)", "length_ang": 2.058, "bond_order": 0.42, "charge": -0.91, "hydrogen_bonds_accepted": 1, "angle_from_the_leaving_atom": 88}, {"atoms": "Ti2–O5", "group": "O(Si)", "length_ang": 1.894, "bond_order": 0.72, "charge": -0.94, "hydrogen_bonds_accepted": 1, "angle_from_the_leaving_atom": 132}, {"atoms": "Ti2–O9", "group": "O(O)", "length_ang": 1.864, "bond_order": 0.84, "charge": -0.44, "hydrogen_bonds_accepted": 0, "angle_from_the_leaving_atom": 109}, {"atoms": "Ti2–O10", "group": "O(O)", "length_ang": 1.866, "bond_order": 0.83, "charge": -0.44, "hydrogen_bonds_accepted": 0, "angle_from_the_leaving_atom": 114}, {"atoms": "Ti2–O12", "group": "OH₂", "length_ang": 2.24, "bond_order": 0.26, "charge": -0.7, "hydrogen_bonds_accepted": 0, "angle_from_the_leaving_atom": 81}], "other_changing_bonds": [{"atoms": "O3–H29", "length_ang": 1.239, "bond_order": 0.38}, {"atoms": "O13–H29", "length_ang": 1.177, "bond_order": 0.45}]}, {"point": "intermediate 4", "what": "an intermediate with the bond whole, and a new group other than water on the metal", "molecules": "Si₃TiH₁₂O₆ + 3 H₂O", "free_energy_at_25_C_kJ_per_mol": {"ωB97M-V in C-PCM": 9.0}, "energy_without_thermal_terms_by_ωB97M-V_kJ_per_mol": -78.3, "note": "It's the same molecule as intermediate 5, but for its conformer and any protons away from the centre, with a like group named as the one that leaves. So no saddle need be crossed between them.", "centre": "Ti2", "centre's_charge": 1.43, "centre's_neighbours": [{"atoms": "Ti2–O7", "group": "O(Si), which leaves", "length_ang": 1.884, "bond_order": 0.74, "charge": -0.94, "hydrogen_bonds_accepted": 1}, {"atoms": "Ti2–O1", "group": "OH₂", "length_ang": 2.174, "bond_order": 0.31, "charge": -0.71, "hydrogen_bonds_accepted": 0, "angle_from_the_leaving_atom": 84}, {"atoms": "Ti2–O3", "group": "O(Si)", "length_ang": 1.846, "bond_order": 0.84, "charge": -0.91, "hydrogen_bonds_accepted": 0, "angle_from_the_leaving_atom": 133}, {"atoms": "Ti2–O5", "group": "OH(Si)", "length_ang": 2.153, "bond_order": 0.31, "charge": -0.85, "hydrogen_bonds_accepted": 0, "angle_from_the_leaving_atom": 84}, {"atoms": "Ti2–O9", "group": "O(O)", "length_ang": 1.861, "bond_order": 0.84, "charge": -0.43, "hydrogen_bonds_accepted": 0, "angle_from_the_leaving_atom": 111}, {"atoms": "Ti2–O10", "group": "O(O)", "length_ang": 1.861, "bond_order": 0.84, "charge": -0.43, "hydrogen_bonds_accepted": 0, "angle_from_the_leaving_atom": 111}]}, {"point": "intermediate 5", "what": "an intermediate with the bond whole, and a new group other than water on the metal", "molecules": "Si₃TiH₁₂O₆ + 3 H₂O", "free_energy_at_25_C_kJ_per_mol": {"ωB97M-V": -0.5, "PBE0-D3(BJ)": 1.6, "r²SCAN-D4": -14.9, "LC-ωPBE-D3(BJ)": -0.1, "ωB97M-V in C-PCM": 1.7}, "energy_without_thermal_terms_by_ωB97M-V_kJ_per_mol": -77.5, "note": "It's the same molecule as intermediate 4, but for its conformer and any protons away from the centre, with a like group named as the one that leaves. So no saddle need be crossed between them.", "centre": "Ti2", "centre's_charge": 1.44, "centre's_neighbours": [{"atoms": "Ti2–O7", "group": "OH(Si), which leaves", "length_ang": 2.151, "bond_order": 0.31, "charge": -0.85, "hydrogen_bonds_accepted": 0}, {"atoms": "Ti2–O1", "group": "OH₂", "length_ang": 2.158, "bond_order": 0.32, "charge": -0.71, "hydrogen_bonds_accepted": 0, "angle_from_the_leaving_atom": 151}, {"atoms": "Ti2–O3", "group": "O(Si)", "length_ang": 1.845, "bond_order": 0.85, "charge": -0.91, "hydrogen_bonds_accepted": 0, "angle_from_the_leaving_atom": 85}, {"atoms": "Ti2–O5", "group": "O(Si)", "length_ang": 1.855, "bond_order": 0.8, "charge": -0.91, "hydrogen_bonds_accepted": 0, "angle_from_the_leaving_atom": 80}, {"atoms": "Ti2–O9", "group": "O(O)", "length_ang": 1.868, "bond_order": 0.83, "charge": -0.44, "hydrogen_bonds_accepted": 0, "angle_from_the_leaving_atom": 129}, {"atoms": "Ti2–O10", "group": "O(O)", "length_ang": 1.881, "bond_order": 0.77, "charge": -0.43, "hydrogen_bonds_accepted": 1, "angle_from_the_leaving_atom": 83}]}, {"point": "saddle 5", "what": "Between the two ends of its descents, Ti2–O7 breaks.", "unstable_mode_per_cm": "52i", "that_mode_mostly_changes": ["Ti2–O7"], "free_energy_at_25_C_kJ_per_mol": {"ωB97M-V": 10.6, "PBE0-D3(BJ)": 20.8, "r²SCAN-D4": 0.0, "LC-ωPBE-D3(BJ)": 15.2, "ωB97M-V in C-PCM": 15.8}, "energy_without_thermal_terms_by_ωB97M-V_kJ_per_mol": -71.1, "centre": "Ti2", "centre's_charge": 1.42, "centre's_neighbours": [{"atoms": "Ti2–O7", "group": "OH(Si), which leaves", "length_ang": 2.711, "bond_order": 0.1, "charge": -0.86, "hydrogen_bonds_accepted": 1}, {"atoms": "Ti2–O1", "group": "OH₂", "length_ang": 2.182, "bond_order": 0.3, "charge": -0.71, "hydrogen_bonds_accepted": 0, "angle_from_the_leaving_atom": 76}, {"atoms": "Ti2–O3", "group": "O(Si)", "length_ang": 1.862, "bond_order": 0.8, "charge": -0.92, "hydrogen_bonds_accepted": 0, "angle_from_the_leaving_atom": 77}, {"atoms": "Ti2–O5", "group": "O(Si)", "length_ang": 1.883, "bond_order": 0.72, "charge": -0.94, "hydrogen_bonds_accepted": 0, "angle_from_the_leaving_atom": 73}, {"atoms": "Ti2–O9", "group": "O(O)", "length_ang": 1.868, "bond_order": 0.84, "charge": -0.44, "hydrogen_bonds_accepted": 0, "angle_from_the_leaving_atom": 156}, {"atoms": "Ti2–O10", "group": "O(O)", "length_ang": 1.867, "bond_order": 0.84, "charge": -0.44, "hydrogen_bonds_accepted": 0, "angle_from_the_leaving_atom": 158}, {"atoms": "Ti2–O11", "group": "OH₂", "length_ang": 2.165, "bond_order": 0.31, "charge": -0.71, "hydrogen_bonds_accepted": 0, "angle_from_the_leaving_atom": 78}], "other_imaginary_modes_counted_as_real_per_cm": ["7i"]}, {"point": "the products' complex", "molecules": "Si₂TiH₁₂O₇ + SiH₄O + H₂O", "free_energy_at_25_C_kJ_per_mol": {"PBE0-D3(BJ)": 16.1, "r²SCAN-D4": -10.9, "LC-ωPBE-D3(BJ)": 10.4, "ωB97M-V in C-PCM": 7.7}, "energy_without_thermal_terms_by_ωB97M-V_kJ_per_mol": -81.4, "centre": "Ti2", "centre's_charge": 1.42, "centre's_neighbours": [{"atoms": "Ti2–O7", "group": "OH(Si), which leaves", "length_ang": 3.811, "bond_order": 0, "charge": -0.89, "hydrogen_bonds_accepted": 2}, {"atoms": "Ti2–O1", "group": "OH₂", "length_ang": 2.198, "bond_order": 0.28, "charge": -0.68, "hydrogen_bonds_accepted": 0}, {"atoms": "Ti2–O3", "group": "O(Si)", "length_ang": 1.878, "bond_order": 0.79, "charge": -0.93, "hydrogen_bonds_accepted": 0}, {"atoms": "Ti2–O5", "group": "O(Si)", "length_ang": 1.971, "bond_order": 0.56, "charge": -0.96, "hydrogen_bonds_accepted": 1}, {"atoms": "Ti2–O9", "group": "O(O)", "length_ang": 1.875, "bond_order": 0.83, "charge": -0.44, "hydrogen_bonds_accepted": 0}, {"atoms": "Ti2–O10", "group": "O(O)", "length_ang": 1.873, "bond_order": 0.83, "charge": -0.43, "hydrogen_bonds_accepted": 0}, {"atoms": "Ti2–O11", "group": "OH₂", "length_ang": 2.25, "bond_order": 0.25, "charge": -0.71, "hydrogen_bonds_accepted": 0}, {"atoms": "Ti2–O12", "group": "OH₂", "length_ang": 2.13, "bond_order": 0.35, "charge": -0.7, "hydrogen_bonds_accepted": 0}]}], "barrier": {"at_25_C_kJ_per_mol": {"ωB97M-V": 44.8, "PBE0-D3(BJ)": 43.9, "r²SCAN-D4": 21.5, "LC-ωPBE-D3(BJ)": 46.7, "ωB97M-V in C-PCM": 47.6}, "range_over_the_methods_kJ_per_mol": 26.1, "that_range_as_percent_of_ωB97M-V's_barrier": 58, "by_ωB97M-V_it_runs": "from the separate reactants to saddle 2", "its_parts_by_ωB97M-V_kJ_per_mol": {"energy_in_a_vacuum": -52.6, "the_continuum": 28.6, "zero_point_energy": 0.4, "minus_T_times_entropy": 75.3}, "the_same_rise_by_the_structures'_B3LYP-D4_kJ_per_mol": 54.1}, "rates": [{"celsius": 25, "barrier_by_ωB97M-V_kJ_per_mol": 44.8, "log10_of_the_rate_per_second_with_1_mol_per_L_of_etchant": {"ωB97M-V": 4.9, "PBE0-D3(BJ)": 5.1, "r²SCAN-D4": 9.0, "ωB97M-V in C-PCM": 4.5}}, {"celsius": 80, "barrier_by_ωB97M-V_kJ_per_mol": 58.5, "log10_of_the_rate_per_second_with_1_mol_per_L_of_etchant": {"ωB97M-V": 4.2, "PBE0-D3(BJ)": 4.4, "r²SCAN-D4": 7.7, "LC-ωPBE-D3(BJ)": 3.9, "ωB97M-V in C-PCM": 3.8}}], "ways_into_side_wells": [{"from": "intermediate 4", "to": "an intermediate with the bond whole, and a new group other than water on the metal", "point": "saddle 6", "what": "Between the two ends of its descents, H14 moves from O13 to O7, H28 moves from O1 to O12 and H31 moves from O12 to O13.", "unstable_mode_per_cm": "576i", "that_mode_mostly_changes": ["O12–H31", "O13–H31"], "free_energy_at_25_C_kJ_per_mol": {"ωB97M-V": 43.9, "PBE0-D3(BJ)": 40.0, "r²SCAN-D4": 16.6, "LC-ωPBE-D3(BJ)": 41.3, "ωB97M-V in C-PCM": 51.9}, "energy_without_thermal_terms_by_ωB97M-V_kJ_per_mol": -28.7, "centre": "Ti2", "centre's_charge": 1.45, "centre's_neighbours": [{"atoms": "Ti2–O7", "group": "O(Si), which leaves", "length_ang": 1.992, "bond_order": 0.53, "charge": -0.95, "hydrogen_bonds_accepted": 1}, {"atoms": "Ti2–O1", "group": "OH", "length_ang": 1.929, "bond_order": 0.69, "charge": -0.82, "hydrogen_bonds_accepted": 1, "angle_from_the_leaving_atom": 88}, {"atoms": "Ti2–O3", "group": "O(Si)", "length_ang": 1.887, "bond_order": 0.72, "charge": -0.94, "hydrogen_bonds_accepted": 0, "angle_from_the_leaving_atom": 89}, {"atoms": "Ti2–O5", "group": "OH(Si)", "length_ang": 2.189, "bond_order": 0.28, "charge": -0.84, "hydrogen_bonds_accepted": 0, "angle_from_the_leaving_atom": 143}, {"atoms": "Ti2–O9", "group": "O(O)", "length_ang": 1.864, "bond_order": 0.84, "charge": -0.45, "hydrogen_bonds_accepted": 0, "angle_from_the_leaving_atom": 133}, {"atoms": "Ti2–O10", "group": "O(O)", "length_ang": 1.875, "bond_order": 0.8, "charge": -0.46, "hydrogen_bonds_accepted": 0, "angle_from_the_leaving_atom": 87}], "other_changing_bonds": [{"atoms": "O1–H28", "length_ang": 1.532, "bond_order": 0.19}, {"atoms": "O7–H14", "length_ang": 1.524, "bond_order": 0.18}, {"atoms": "O12–H28", "length_ang": 1.031, "bond_order": 0.65}, {"atoms": "O12–H31", "length_ang": 1.237, "bond_order": 0.39}, {"atoms": "O13–H14", "length_ang": 1.031, "bond_order": 0.65}, {"atoms": "O13–H31", "length_ang": 1.182, "bond_order": 0.44}]}], "net_reaction": {"about": "That bond's reaction with the neutral reagent, between separate molecules in the continuum with no explicit water, each at 1 mol/L but for water, which is pure. Against eight measured equilibria, ωB97M-V's net reactions are 28 kJ/mol (109%) too favourable for the four in which HF replaces a borate's OH, and 6 (47%) off on average for the rest.", "smiles": "OO + [OH][Ti]([O][SiH3])([O][SiH3])[O][SiH3] >> O[O][Ti]([OH])([O][SiH3])[O][SiH3] + O[SiH3]", "free_energy_at_25_C_kJ_per_mol": {"ωB97M-V": 14.5, "PBE0-D3(BJ)": 17.5, "r²SCAN-D4": 4.9, "LC-ωPBE-D3(BJ)": 20.4, "CCSD(T)": 14.0, "ωB97M-V in C-PCM": 14.9}, "energy_without_thermal_terms_by_ωB97M-V_kJ_per_mol": 9.3}, "other_saddles_or_held_points": {"about": "These are the structures' own B3LYP-D4 energies, with no thermal terms, above the reactants' complex. None is on the paths above.", "list": [{"between": ["intermediate 5", "intermediate 3"], "is_a_saddle": true, "energy_kJ_per_mol": 12.5, "changing_bonds_ang": ["O–H 1.23", "O–H 1.19"]}, {"between": ["intermediate 5", "intermediate 4"], "is_a_saddle": true, "energy_kJ_per_mol": 21.0, "changing_bonds_ang": ["O–H 1.57", "O–H 1.25", "O–H 1.17", "O–H 1.02"]}, {"between": ["intermediate 4", "intermediate 2"], "is_a_saddle": true, "energy_kJ_per_mol": 22.3, "changing_bonds_ang": ["O–H 1.32", "O–H 1.61", "O–H 1.12"]}, {"between": ["intermediate 2", "an intermediate with the bond whole, and a new group other than water on the metal"], "is_a_saddle": true, "energy_kJ_per_mol": 23.0, "changing_bonds_ang": ["O–H 1.19", "O–H 1.23"]}, {"between": ["intermediate 5", "intermediate 2"], "is_a_saddle": true, "energy_kJ_per_mol": 24.7, "changing_bonds_ang": ["O–H 1.71", "O–H 1.27", "O–H 1.16"]}, {"between": ["the products' complex", "an intermediate with the bond whole, and a new group other than water on the metal"], "is_a_saddle": true, "energy_kJ_per_mol": 27.1, "changing_bonds_ang": ["Ti–O 3.42"]}, {"between": ["intermediate 5", "an intermediate with the bond whole, and a new group other than water on the metal"], "is_a_saddle": true, "energy_kJ_per_mol": 30.6, "changing_bonds_ang": ["O–H 1.56", "O–H 1.57", "O–H 1.02", "O–H 1.20", "O–H 1.02", "O–H 1.22"]}, {"between": ["the products' complex", "an intermediate with the bond whole, and a new group other than water on the metal"], "is_a_saddle": true, "energy_kJ_per_mol": 36.0, "changing_bonds_ang": ["Ti–O 3.23"]}, {"between": ["intermediate 1", "an intermediate with the bond whole, and a new group other than water on the metal"], "is_a_saddle": true, "energy_kJ_per_mol": 39.3, "changing_bonds_ang": ["O–H 1.55", "O–H 1.56", "O–H 1.02", "O–H 1.21", "O–H 1.20", "O–H 1.03"]}, {"between": ["intermediate 4", "an intermediate with the bond whole, and a new group other than water on the metal"], "is_a_saddle": true, "energy_kJ_per_mol": 50.6, "changing_bonds_ang": ["O–H 1.36", "O–H 1.25", "O–H 1.10", "O–H 1.17"]}]}, "starts_in_the_search": 6862, "series": ["M(OSiH₃)₂(OH)–OSiH₃, in which what changes is the element M", "Ti(OSiH₃)₂(OH)–OSiH₃ with each etchant"], "structures_ang": {"the separate cluster": ["O 1.269 -1.423 2.219", "Ti 0.492 -0.618 0.782", "O -1.179 -0.075 1.178", "Si -2.641 0.679 1.158", "O 1.432 0.839 0.281", "Si 1.769 2.335 -0.317", "O 0.451 -1.814 -0.571", "Si 0.223 -2.368 -2.105", "H 1.344 -1.009 3.094", "H -2.449 2.135 0.949", "H -3.471 0.128 0.058", "H -3.324 0.451 2.455", "H 2.360 2.204 -1.671", "H 2.735 3.013 0.581", "H 0.523 3.136 -0.398", "H -1.205 -2.221 -2.484", "H 1.065 -1.593 -3.049", "H 0.605 -3.800 -2.161"], "the reactants' complex": ["O 0.537 -3.055 2.234", "Ti 0.301 -0.076 -0.504", "O 1.203 1.356 -1.211", "Si 1.141 2.904 -1.744", "O 0.116 0.624 1.241", "Si -1.025 1.651 1.842", "O -1.412 0.410 -1.045", "Si -2.964 0.260 -1.524", "O 1.813 -0.682 2.853", "O 3.007 -0.551 2.050", "O -0.717 -1.921 0.166", "O 1.824 -1.177 -0.240", "O 0.292 -1.111 -2.479", "H 1.172 -3.735 1.962", "H 1.510 3.834 -0.645", "H 2.098 3.081 -2.866", "H -0.228 3.236 -2.218", "H -0.649 1.996 3.236", "H -2.364 1.010 1.849", "H -1.090 2.895 1.036", "H -3.035 -0.035 -2.980", "H -3.701 1.522 -1.256", "H -3.630 -0.847 -0.786", "H 1.157 -0.112 2.362", "H 1.167 -1.352 -2.823", "H -0.269 -2.394 0.925", "H 2.677 -0.832 1.145", "H -0.158 -0.642 -3.200", "H 1.792 -2.142 -0.315", "H 1.086 -2.284 2.514", "H -1.648 -1.829 0.419"], "saddle 1": ["O 0.282 -1.275 1.887", "Ti 0.418 0.209 0.251", "O 1.202 1.349 1.416", "Si 1.193 2.496 2.598", "O 0.566 1.287 -1.274", "Si 1.243 2.735 -1.678", "O -1.391 0.437 0.546", "Si -2.919 -0.143 0.671", "O -0.714 -1.654 -1.082", "O 0.240 -2.702 -1.332", "O 1.838 -0.971 -0.296", "O -0.820 -0.122 -3.226", "O -0.462 -3.744 1.162", "H -1.422 -3.878 1.191", "H -0.134 3.157 2.656", "H 1.482 1.854 3.905", "H 2.238 3.506 2.303", "H 2.725 2.639 -1.660", "H 0.818 3.789 -0.722", "H 0.797 3.102 -3.045", "H -3.542 -0.272 -0.671", "H -2.936 -1.469 1.339", "H -3.728 0.806 1.480", "H -0.813 -1.210 -1.978", "H 1.071 -2.233 -1.004", "H 2.444 -0.588 -0.950", "H -0.251 -3.609 0.211", "H -0.247 -0.386 -3.962", "H -0.279 0.498 -2.685", "H -0.050 -2.187 1.649", "H 1.147 -1.424 2.302"], "intermediate 1": ["O -0.477 -1.726 1.886", "Ti -0.095 -0.284 0.890", "O -1.527 0.439 -0.041", "Si -3.143 0.375 -0.359", "O 1.633 -0.238 0.191", "Si 2.980 0.714 0.164", "O 0.094 1.030 2.141", "Si -0.101 2.593 2.612", "O -0.236 -1.752 -0.971", "O 0.992 -2.478 -1.142", "O -0.260 2.156 -1.942", "O -0.214 -0.315 -3.131", "O 0.203 -4.162 0.960", "H -0.259 -2.662 1.614", "H -3.557 -1.020 -0.652", "H -3.912 0.875 0.808", "H -3.428 1.230 -1.537", "H 2.687 1.983 -0.551", "H 4.060 -0.012 -0.548", "H 3.422 1.028 1.546", "H -1.281 3.183 1.930", "H -0.306 2.641 4.081", "H 1.108 3.379 2.261", "H -0.288 -1.198 -1.825", "H 1.632 -1.835 -0.747", "H 0.617 2.432 -1.634", "H -0.684 1.748 -1.160", "H -0.205 0.620 -2.804", "H -1.011 -0.391 -3.676", "H 0.638 -3.771 0.171", "H 0.918 -4.581 1.463"], "saddle 2": ["O -0.478 -1.223 -1.460", "Ti 0.206 -0.280 0.047", "O -0.498 -1.539 1.334", "Si 0.094 -2.852 2.105", "O 1.911 -1.037 0.103", "Si 3.493 -0.873 0.468", "O 0.600 1.248 -0.940", "Si 0.609 2.865 -1.169", "O -2.330 0.250 1.578", "O -1.461 0.779 0.551", "O -3.008 1.424 -1.359", "O 0.998 0.894 1.852", "O -1.958 0.071 -3.061", "H -0.750 -2.143 -1.317", "H 0.552 -3.889 1.143", "H -0.969 -3.447 2.958", "H 1.242 -2.491 2.981", "H 4.266 -1.977 -0.160", "H 4.021 0.422 -0.040", "H 3.714 -0.924 1.937", "H 0.642 3.586 0.132", "H 1.808 3.256 -1.955", "H -0.603 3.299 -1.914", "H -1.876 -0.614 1.755", "H 1.214 0.367 2.637", "H -2.901 2.370 -1.550", "H -2.395 1.211 -0.555", "H -2.602 -0.514 -3.494", "H 0.323 1.525 2.150", "H -1.350 -0.521 -2.470", "H -2.513 0.757 -2.286"], "intermediate 2": ["O 0.318 -2.480 2.784", "Ti 1.052 -0.256 -0.315", "O 0.523 -0.542 -2.028", "Si -0.328 -1.001 -3.352", "O 2.346 1.021 -0.629", "Si 2.773 2.598 -0.565", "O -0.135 0.940 0.523", "Si -0.431 1.492 2.042", "O 2.007 -0.850 1.559", "O 2.262 -1.581 0.326", "O -0.451 -1.801 0.191", "O -2.979 -1.034 -0.340", "O -2.202 1.431 -1.257", "H 1.453 -1.485 2.108", "H -0.818 0.200 -4.073", "H -1.486 -1.843 -2.963", "H 0.556 -1.781 -4.255", "H 1.686 3.416 0.032", "H 3.052 3.101 -1.936", "H 4.000 2.759 0.259", "H 0.800 2.060 2.648", "H -0.922 0.394 2.914", "H -1.470 2.550 1.969", "H -0.403 -2.134 1.111", "H -2.714 2.180 -0.919", "H -1.397 -1.538 0.024", "H -3.332 -1.569 -1.067", "H -2.823 -0.138 -0.730", "H -1.416 1.371 -0.667", "H 0.602 -3.372 3.043", "H -0.124 -2.107 3.564"], "saddle 3": ["O -2.090 -0.769 2.049", "Ti 0.943 0.797 -0.518", "O 2.205 1.715 -1.443", "Si 3.060 2.413 -2.665", "O 0.630 -0.705 -1.611", "Si 0.682 -1.300 -3.144", "O 1.583 0.046 1.019", "Si 1.777 -0.728 2.452", "O -0.820 1.413 -0.713", "O -0.149 2.245 0.293", "O -0.900 -2.306 0.127", "O -4.755 -0.650 1.388", "O -1.322 1.609 2.323", "H -0.745 1.923 1.403", "H 4.173 1.519 -3.070", "H 2.176 2.655 -3.833", "H 3.614 3.706 -2.193", "H 1.032 -2.742 -3.098", "H -0.639 -1.149 -3.807", "H 1.703 -0.574 -3.942", "H 3.211 -0.701 2.837", "H 0.981 -0.057 3.511", "H 1.334 -2.140 2.333", "H -1.628 -1.291 1.344", "H -1.620 0.609 2.205", "H -0.341 -1.784 -0.489", "H -4.887 -0.200 0.539", "H -5.157 -1.525 1.263", "H -3.044 -0.757 1.792", "H -0.285 -2.917 0.561", "H -0.722 1.645 3.087"], "intermediate 3": ["O 1.182 1.404 -2.224", "Ti 0.662 -0.377 1.036", "O 1.234 -1.947 1.762", "Si 1.939 -3.084 2.715", "O -0.183 0.527 2.423", "Si -0.611 1.935 3.148", "O -0.784 -0.616 -0.127", "Si -2.307 -0.124 -0.523", "O 1.950 0.970 0.810", "O 2.018 0.021 -0.311", "O 0.120 -2.328 -2.176", "O -0.448 3.119 -1.119", "O 0.046 -0.212 -3.860", "H 1.542 0.798 -1.441", "H 3.373 -3.229 2.356", "H 1.254 -4.387 2.519", "H 1.833 -2.688 4.143", "H 0.395 2.325 4.170", "H -1.930 1.774 3.811", "H -0.713 3.027 2.142", "H -3.231 -1.286 -0.478", "H -2.319 0.442 -1.895", "H -2.775 0.911 0.434", "H 0.512 2.045 -1.817", "H -0.882 0.030 -4.007", "H -0.195 -1.841 -1.383", "H -0.513 2.998 -0.157", "H -1.365 3.102 -1.437", "H 0.693 0.792 -2.891", "H -0.513 -3.052 -2.298", "H 0.016 -1.051 -3.327"], "saddle 4": ["O -0.135 -0.831 -2.585", "Ti -1.569 0.507 0.442", "O 0.422 0.861 0.825", "Si 1.135 1.527 2.155", "O -1.277 1.352 -1.228", "Si -0.571 2.767 -1.677", "O -1.316 -1.237 1.022", "Si -0.342 -2.426 1.573", "O -3.093 1.213 1.252", "O -1.861 1.720 1.829", "O 3.194 -2.213 0.125", "O -3.123 -0.519 -0.803", "O 1.784 -0.191 -0.870", "H -0.687 -0.073 -2.292", "H 0.674 0.867 3.400", "H 0.839 2.978 2.245", "H 2.603 1.341 2.023", "H -1.350 3.368 -2.790", "H 0.817 2.531 -2.150", "H -0.535 3.732 -0.548", "H 0.863 -1.875 2.246", "H -1.085 -3.263 2.552", "H 0.104 -3.296 0.453", "H 3.140 -2.201 1.094", "H 1.139 -0.517 -1.567", "H 2.836 -3.080 -0.127", "H -2.993 -1.482 -0.817", "H -3.092 -0.234 -1.731", "H 1.137 0.315 -0.027", "H 0.063 -0.661 -3.519", "H 2.277 -0.981 -0.502"], "intermediate 4": ["O 2.042 -1.680 -0.585", "Ti -0.039 -1.100 -0.831", "O -0.113 -1.504 0.969", "Si -0.589 -1.340 2.522", "O -1.664 0.251 -0.422", "Si -3.312 -0.019 -0.517", "O 0.673 0.364 -1.779", "Si 0.111 1.438 -2.890", "O -1.356 -1.962 -1.824", "O -0.075 -2.638 -1.879", "O -0.729 2.181 0.981", "O 1.874 1.748 0.396", "O 3.087 -0.476 1.615", "H 2.612 -1.447 -1.335", "H 0.523 -0.784 3.339", "H -0.965 -2.667 3.075", "H -1.758 -0.429 2.633", "H -3.690 -0.166 -1.938", "H -3.982 1.158 0.081", "H -3.665 -1.245 0.233", "H -0.246 2.722 -2.233", "H -1.085 0.909 -3.592", "H 1.175 1.702 -3.893", "H 1.614 1.289 -0.430", "H 4.051 -0.484 1.728", "H -0.924 2.096 1.927", "H 2.318 1.047 0.919", "H 0.254 2.057 0.892", "H 2.465 -1.276 0.217", "H -1.335 1.032 0.156", "H 2.726 -0.775 2.466"], "intermediate 5": ["O -2.422 0.818 -0.746", "Ti -0.423 0.016 -0.871", "O -0.922 -1.159 0.462", "Si -0.926 -1.622 2.029", "O 0.078 1.800 -0.776", "Si -0.261 3.391 -0.943", "O 1.560 -0.214 -0.068", "Si 2.624 1.030 0.282", "O -1.084 -0.546 -2.525", "O 0.308 -0.903 -2.341", "O 2.342 -2.661 0.191", "O -2.934 1.874 1.647", "O 0.614 -3.562 -1.688", "H -3.117 0.169 -0.938", "H -1.292 -3.058 2.123", "H -1.919 -0.827 2.801", "H 0.411 -1.425 2.648", "H -1.107 3.867 0.183", "H -0.976 3.652 -2.219", "H 1.008 4.164 -0.939", "H 2.060 1.927 1.312", "H 2.974 1.786 -0.939", "H 3.842 0.374 0.818", "H 1.874 -1.172 0.073", "H 1.013 -4.035 -2.434", "H 2.147 -3.047 1.059", "H -2.373 2.660 1.755", "H -2.658 1.275 2.359", "H -2.638 1.195 0.156", "H 1.743 -3.124 -0.452", "H 0.454 -2.644 -2.016"], "saddle 5": ["O -0.898 2.016 0.446", "Ti 0.390 0.970 -0.970", "O -1.189 0.245 -1.638", "Si -2.539 -0.489 -2.159", "O 1.742 1.036 0.340", "Si 3.180 1.693 0.726", "O -0.234 -0.902 0.889", "Si 0.795 -1.010 2.203", "O 0.478 2.692 -1.687", "O 1.249 1.730 -2.443", "O 1.359 -0.795 -1.766", "O 0.143 -2.993 -0.851", "O -2.633 0.195 1.525", "H -1.588 1.454 0.876", "H -2.321 -1.951 -2.338", "H -2.972 0.080 -3.463", "H -3.653 -0.312 -1.186", "H 3.586 1.274 2.093", "H 3.115 3.180 0.695", "H 4.239 1.259 -0.226", "H 0.246 -2.038 3.127", "H 2.107 -1.465 1.707", "H 0.892 0.264 2.947", "H -1.169 -0.661 1.101", "H -3.451 0.001 1.038", "H 0.954 -1.667 -1.500", "H -0.208 -2.388 -0.160", "H -0.625 -3.244 -1.388", "H -2.886 0.238 2.461", "H 2.306 -0.861 -1.566", "H -0.416 2.450 1.167"], "the products' complex": ["O -1.877 -0.965 -1.221", "Ti 0.052 -1.416 -0.268", "O 0.595 -2.010 -1.965", "Si 0.124 -2.254 -3.507", "O -0.548 -0.251 1.205", "Si -1.611 -0.562 2.413", "O 0.310 2.169 0.999", "Si -0.571 3.495 1.460", "O 0.395 -2.948 0.757", "O -0.965 -2.887 0.286", "O 0.357 0.581 -1.259", "O 2.083 -1.048 0.255", "O 2.923 1.398 0.816", "H -2.682 -1.203 -0.734", "H 1.253 -2.824 -4.290", "H -1.016 -3.207 -3.579", "H -0.292 -0.982 -4.156", "H -1.769 0.676 3.224", "H -1.133 -1.650 3.305", "H -2.947 -0.940 1.880", "H 0.051 4.667 0.802", "H -1.984 3.353 1.026", "H -0.536 3.670 2.933", "H 0.415 1.356 -0.660", "H -0.042 1.237 1.191", "H 1.138 0.618 -1.832", "H 2.405 -0.114 0.439", "H 2.433 -1.603 0.969", "H 3.357 1.824 0.061", "H -1.970 -0.028 -1.456", "H 2.052 1.850 0.905"], "saddle 6": ["O -0.187 -1.878 0.290", "Ti -0.470 -0.355 -0.859", "O 0.070 1.449 -0.977", "Si -0.449 2.942 -0.570", "O 1.704 -0.510 -1.060", "Si 2.735 0.777 -1.361", "O -1.917 0.209 0.390", "Si -3.546 0.179 0.234", "O -0.479 -1.026 -2.598", "O -1.818 -0.738 -2.105", "O 2.284 -3.059 -0.746", "O 0.372 -1.283 2.717", "O -0.964 0.723 2.698", "H -1.375 0.600 1.759", "H 0.429 3.955 -1.215", "H -1.846 3.183 -1.017", "H -0.388 3.151 0.903", "H 4.079 0.163 -1.514", "H 2.378 1.467 -2.617", "H 2.773 1.716 -0.220", "H -4.154 0.753 1.464", "H -4.006 0.981 -0.930", "H -4.059 -1.208 0.070", "H 2.068 -1.438 -1.003", "H -0.432 1.536 2.673", "H 2.397 -3.602 -1.543", "H 1.325 -1.104 2.780", "H 0.190 -1.575 1.744", "H 0.515 -2.489 -0.003", "H 3.023 -3.299 -0.164", "H -0.252 -0.217 2.780"]}, "run_times": ["search by a learned potential (OrbMol-v2) plus a model of solvation (31 atoms): 777 s on 32 vCPUs (AMD EPYC).", "convergence of saddles, with the descents to their ends, by B3LYP-D4 in C-PCM water, in PySCF, 27 runs (31 atoms): 386 to 2,457 s each on 16 vCPUs (AMD EPYC, Intel Xeon).", "relaxation of the lowest candidates by B3LYP-D4 in C-PCM water, in PySCF, 18 runs (31 atoms): 178 to 912 s each on 16 vCPUs (AMD EPYC, Intel Xeon).", "search by a learned potential (OrbMol-v2) plus a model of solvation, 6 runs (13 to 31 atoms): 121 to 4,003 s each on 16 vCPUs (AMD EPYC, Intel Xeon).", "vibrations by B3LYP-D4 in C-PCM water, in PySCF, 16 runs (31 atoms): 827 to 1,717 s each on 32 vCPUs (AMD EPYC, Intel Xeon).", "def2-TZVPD single points in PySCF, in four functionals in SMD water, and in ωB97M-V also in C-PCM and a vacuum, 34 runs (31 atoms): 934 to 1,669 s each on 8 vCPUs (AMD EPYC, Intel Xeon).", "relaxation of the lowest candidates by B3LYP-D4 in C-PCM water, in PySCF, 2 runs (16 to 18 atoms): 323 to 334 s each on 8 vCPUs (AMD EPYC, Intel Xeon).", "vibrations by B3LYP-D4 in C-PCM water, in PySCF, 2 runs (16 to 18 atoms): 242 to 321 s each on 16 vCPUs (AMD EPYC).", "relaxation of the lowest candidates by B3LYP-D4 in C-PCM water, in PySCF, 3 runs (4 to 13 atoms): 17 to 130 s each on 4 vCPUs (AMD EPYC).", "vibrations by B3LYP-D4 in C-PCM water, in PySCF, 3 runs (4 to 13 atoms): 13 to 184 s each on 4 vCPUs (AMD EPYC, Intel Xeon).", "search by a learned potential (OrbMol-v2) plus a model of solvation, 2 runs (4 to 6 atoms): 18 to 60 s each on 4 vCPUs (AMD EPYC).", "def2-TZVPD single points in PySCF, in four functionals in SMD water, and in ωB97M-V also in C-PCM and a vacuum, 5 runs (4 to 18 atoms): 22 to 515 s each on 4 vCPUs (AMD EPYC, Intel Xeon)."]}